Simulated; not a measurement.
{"formula": "Co2PdRhO6", "space_group": "R3", "property": "dielectric response", "method": {"name": "r²SCAN+U (U = 2.3 eV on Co) finite displacements for the vibrations and the Born charges, by forces and Berry phases, and HSE06 perturbation theory for the electronic permittivity, at 0 K, in its magnetic order", "program": "dft", "known_error": "In our tests of this method on magnetic insulators in which HSE06 gave a value, most of them with a U, the electronic permittivity was typically 5% from the measured one (12 crystals, whose mean errors reached 10%), and the static one typically 7% (15, many measured at room temperature, whose mean errors reached 21%)."}, "notes": ["Perturbation theory here doesn't take r²SCAN with spin, so the electronic permittivity is HSE06's, on the same structure.", "The indices and the reflectance, at normal incidence, hold well below the gap and above the vibrations, and the polarisability is by Clausius and Mossotti's relation. A single permittivity is a mean over directions, and the single index and the reflectance follow from the mean electronic permittivity. The principal indices are listed lowest first, and the birefringence is their spread.", "Tensors have x along a and y in the plane of a and b, and a Born tensor is that of the atom at its site's listed position, with a row for each direction of the field. An element's sites are numbered in the structure's order.", "The listed frequencies are harmonic, at Γ and transverse, with each degenerate set given once. Stability away from Γ wasn't calculated.", "The static permittivity is for a cell that keeps its shape, so it leaves out any part from a piezoelectric strain.", "The remaining notes are on the crystal's structure and ground state.", "In our tests on oxides, the gap in r²SCAN with a U missed measured ones by 0.5 eV on average, and was about as often too wide as too narrow.", "r²SCAN+U can choose the wrong magnetic order, or give one to a crystal that really has none."], "caution": "Some of these results are doubtful; see the notes after them.", "values": {"static_permittivity": 13.6, "electronic_permittivity": 10.7, "ionic_permittivity": 2.92, "refractive_index": 3.27, "principal_refractive_indices": [3.189, 3.189, 3.417], "birefringence": 0.227, "reflectance_below_the_gap": 0.282, "electronic_polarisability_Å3_per_formula_unit": 18.2, "static_permittivity_tensor": [[12.4, 0, 0], [0, 12.4, 0], [0, 0, 16.0]], "electronic_permittivity_tensor": [[10.2, 0, 0], [0, 10.2, 0], [0, 0, 11.7]], "born_charges_e": [{"site": "Co1", "mean": 2.02, "tensor": [[1.86, 0.01, 0], [-0.01, 1.86, 0], [0, 0, 2.34]]}, {"site": "Co2", "mean": 2.28, "tensor": [[2.18, 0.32, 0], [-0.32, 2.18, 0], [0, 0, 2.48]]}, {"site": "Pd", "mean": 3.42, "tensor": [[2.62, 0.77, 0], [-0.77, 2.62, 0], [0, 0, 5.01]]}, {"site": "Rh", "mean": 0.44, "tensor": [[0.91, -1.35, 0], [1.35, 0.91, 0], [0, 0, -0.5]]}, {"site": "O1", "mean": -1.53, "tensor": [[-0.71, 0.51, -0.31], [0.5, -2.13, -0.51], [-0.69, -0.73, -1.75]]}, {"site": "O2", "mean": -1.19, "tensor": [[-0.99, -0.18, 0.52], [-0.34, -1.21, -0.67], [0.5, -0.56, -1.36]]}], "infrared_active_frequencies_cm-1": [171, 235, 253, 254, 327, 338, 392, 411, 433, 474, 518, 537, 561, 569, 585, 598, 610, 613], "permittivity_that_each_adds": [0.02, 0.39, 0.56, 0.03, 0.0, 0.17, 0.05, 0.01, 0.09, 0.0, 0.07, 0.41, 0.24, 0.28, 0.01, 0.11, 0.44, 0.04], "other_optical_frequencies_cm-1": [], "highest_polar_longitudinal_frequency_cm-1": 638}, "structure": {"cell": {"a": 5.053, "c": 13.584}, "sites": [["Co", "3a", 0, 0, 0], ["Co", "3a", 0, 0, 0.4866], ["Pd", "3a", 0, 0, 0.1952], ["Rh", "3a", 0, 0, 0.6893], ["O", "9b", 0.0001, 0.706, 0.0893], ["O", "9b", 0.0128, 0.3653, 0.2632]], "relaxed_in": "r²SCAN+U (U = 2.3 eV on Co)", "starting_structure": "a calculated one from the Alexandria database"}, "ground_state": {"method": "r²SCAN+U", "program": "dft", "energy_above_hull_meV_per_atom": 76, "magnetic_order": "ferromagnetic"}, "notes_on_the_results": {"notes": ["Of the 2.92 that the ions add to the mean permittivity, 0.56 comes from the vibration at 253 cm⁻¹ (kinetic energy 60% Rh and 26% Co), 0.44 from that at 610 cm⁻¹ (88% O) and 0.41 from that at 537 cm⁻¹ (81% O and 17% Co). The lowest vibration that adds 0.1 or more is at 235 cm⁻¹ (64% Co and 29% Rh), and adds 0.39. The polar vibrations' mean frequency, weighted by what each adds and taken over inverse squares, is 351 cm⁻¹.", "The lowest optical vibration's kinetic energy is 72% Co and 23% Pd, and the highest one's 96% O.", "Where the gap without exact exchange is narrow or closed, as it is here, HSE06's electronic permittivity can be far off.", "For comparison, the crystal was relaxed again and calculated wholly in PBEsol, with a U of 3.32 eV on Co. Its volume there is 1.4% smaller. Its gap on the k-mesh is then 0.64 eV. That gives a mean electronic permittivity of 19.73 and a static one of 22.3, with the lowest vibration at 170 cm⁻¹. That relaxation, and any run in PBEsol with phonons or Berry phases, count in this record's times, but not in its values."]}, "run_times": {"this_property": ["r²SCAN+U finite-difference Γ-point phonons with their ground state (10 atoms, 6×6×6 k-mesh, spin-polarised): 6.2 min on 16 vCPUs (Intel Xeon).", "r²SCAN+U single point with Berry-phase polarisation, 21 runs (10 atoms, 8×8×8 k-mesh, spin-polarised): 16 to 83 s each on 16 vCPUs (Intel Xeon), summing to 17 min.", "HSE06 single point (10 atoms, 98 k-points, spin-polarised): 1.7 min on 16 vCPUs (Intel Xeon).", "HSE06 DFPT permittivity and Born charges with their ground state (10 atoms, 98 k-points, further k-points of its own for the field's response, spin-polarised): 9.9 min on 16 vCPUs (Intel Xeon).", "PBEsol+U single point, 6 runs (10 atoms, spin-polarised): from 7 s (4×4×4 k-mesh, light settings) to 22 s (8×8×8 k-mesh) on 4 vCPUs (Intel Xeon), summing to 75 s.", "PBEsol+U search for the lowest filling of the orbitals, 2 runs (10 atoms, 3×3×3 k-mesh, spin-polarised, light settings): 6 to 33 s each on 4 vCPUs (Intel Xeon).", "PBEsol+U relaxation (10 atoms, 6×6×6 k-mesh, spin-polarised, 7 steps): 10 s on 16 vCPUs (Intel Xeon).", "PBEsol+U single point with band energies (10 atoms, 432 k-points, bands at 250 k-points, spin-polarised): 15 s on 16 vCPUs (Intel Xeon).", "PBEsol+U single point with band energies, 2 runs (10 atoms, 432 k-points, spin-polarised): 27 s (bands at 15 k-points) and 30 s (bands at 60 k-points) on 4 vCPUs (Intel Xeon).", "PBEsol+U DFPT Γ-point phonons, permittivity and Born charges with their ground state (10 atoms, 432 k-points, further k-points of its own for the field's response, spin-polarised): 2.0 min on 16 vCPUs (Intel Xeon).", "Together these used 10 vCPU-hours."]}}